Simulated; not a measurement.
{"formula": "Dy2GeO5", "space_group": "C2/c", "property": "electronic permittivity and Born charges", "method": {"name": "HSE06 perturbation theory, with the ions held, on the structure from r²SCAN", "program": "our DFT code", "known_error": "In our tests of HSE06 on 19 crystals without moments, the electronic permittivity was typically 2% from the measured one, and at worst 35% too low, but no tested crystal had 4f in the core."}, "notes": ["The indices and the reflectance, at normal incidence, hold well below the gap and above the vibrations, and the polarisability is by Clausius and Mossotti's relation. A single permittivity is a mean over directions, and the single index and the reflectance follow from the mean electronic permittivity. The principal indices are listed lowest first, and the birefringence is their spread.", "Tensors have x along a and y in the plane of a and b, and a Born tensor is that of the atom at its site's listed position, with a row for each direction of the field. An element's sites are numbered in the structure's order.", "The structure's stability wasn't tested in HSE06.", "The remaining notes are on the crystal's structure and ground state.", "Dy is calculated as trivalent, with its 4f electrons held in the core, so their moment and levels are left out. Its PAW file is pslibrary's, regenerated with an added f projector that was set by agreement with VASP.", "The gap in r²SCAN is usually too narrow, but the 4f levels that are left out, above all Pr's and Tb's, can really lie inside a wide gap, and make the real one narrower still."], "structure": {"cell": {"a": 14.886, "b": 6.802, "c": 10.418, "beta": 121.99}, "sites": [["Dy", "8f", 0.0347, 0.2422, 0.4628], ["Dy", "8f", 0.1367, 0.1324, 0.8354], ["Ge", "8f", 0.1848, 0.405, 0.3101], ["O", "8f", 0.0177, 0.0983, 0.8987], ["O", "8f", 0.0831, 0.5015, 0.1376], ["O", "8f", 0.1155, 0.2001, 0.32], ["O", "8f", 0.1965, 0.1537, 0.6742], ["O", "8f", 0.2042, 0.4292, 0.9505]], "relaxed_in": "r²SCAN", "starting_structure": "a calculated one from the Materials Project"}, "values": {"electronic_permittivity": 3.34, "refractive_index": 1.83, "principal_refractive_indices": [1.817, 1.828, 1.84], "birefringence": 0.023, "reflectance_below_the_gap": 0.086, "electronic_polarisability_Å3_per_formula_unit": 11.7, "electronic_permittivity_tensor": [[3.37, 0, 0.02], [0, 3.3, 0], [0.02, 0, 3.36]], "born_charges_e": [{"site": "Dy1", "mean": 3.74, "tensor": [[3.47, -0.15, -0.11], [-0.11, 3.75, -0.1], [-0.25, 0.01, 4.0]]}, {"site": "Dy2", "mean": 3.8, "tensor": [[3.92, 0.44, -0.06], [0.41, 3.71, 0.17], [0.2, 0.08, 3.76]]}, {"site": "Ge", "mean": 3.26, "tensor": [[3.46, 0.13, 0.26], [0.05, 3.19, 0.08], [0.16, 0, 3.12]]}, {"site": "O1", "mean": -2.44, "tensor": [[-2.89, 0.22, 0.42], [0.28, -2.08, -0.04], [0.44, 0.1, -2.34]]}, {"site": "O2", "mean": -2.06, "tensor": [[-1.47, -0.31, -0.37], [-0.25, -2.36, 0.35], [-0.4, 0.25, -2.36]]}, {"site": "O3", "mean": -2.14, "tensor": [[-2.04, -0.36, 0.17], [-0.44, -2.52, 0.13], [0.21, 0.15, -1.85]]}, {"site": "O4", "mean": -2.09, "tensor": [[-2.96, 0.27, 0.01], [0.32, -1.36, 0.18], [-0.03, 0.15, -1.94]]}, {"site": "O5", "mean": -2.07, "tensor": [[-1.5, -0.19, -0.33], [-0.2, -2.33, 0.2], [-0.31, 0.31, -2.39]]}]}, "ground_state": {"method": "r²SCAN", "program": "our DFT code", "energy_above_hull_meV_per_atom": 2, "magnetic_order_without_4f_moments": "none"}, "run_times": {"this_property": ["Our DFT code, HSE06 single point (32 atoms, 12 k-points): 2.5 min on 16 vCPUs (AMD EPYC).", "Our DFT code, HSE06 DFPT permittivity and Born charges with their ground state (32 atoms, 12 k-points): 11 min on 32 vCPUs (Intel Xeon).", "Together these used 6.5 vCPU-hours."]}}